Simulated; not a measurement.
{"formula": "Ba2YCu4O8", "space_group": "Cmmm", "property": "a calculation that gave no result", "of": "the elastic constants, and the bulk, shear and Young's moduli, in a hybrid", "method": {"name": "small strains in a hybrid, starting from the crystal as relaxed in PBE0", "program": "dft", "in_general": "The crystal is strained slightly along each independent direction, in the hybrid that relaxed it and its own magnetic order. Each cell's atoms are relaxed on a coarse k-mesh, and r²SCAN's change of stress on a fine one corrects for that, except in a magnetic or correlated insulator, or where a strain nearly closes r²SCAN's gap. The moduli are Hill's means at 0 K. The DFT code relaxes the crystal and each strained cell's atoms, and gives the stresses. Our own scripts combine them and fit the constants."}, "notes": ["Its times may leave out other runs that it had begun."], "structure": {"cell": {"a": 3.843, "b": 27.441, "c": 3.864}, "sites": [["Ba", "4i", 0, 0.1326, 0], ["Y", "2a", 0, 0, 0], ["Cu", "4j", 0, 0.2869, 0.5], ["Cu", "4j", 0, 0.4404, 0.5], ["O", "4i", 0, 0.4478, 0], ["O", "4j", 0, 0.0518, 0.5], ["O", "4j", 0, 0.219, 0.5], ["O", "4j", 0, 0.3529, 0.5]], "relaxed_in": "PBE0", "starting_structure": "a measured one from the Crystallography Open Database"}, "notes_on_the_results": {"notes": ["The electrons did not reach self-consistency."]}, "run_times": {"this_calculation": ["r²SCAN relaxation in a fixed cell for the elastic constants, 18 runs (30 atoms, 324 k-points, spin-polarised): from 9.6 min (6 steps) to 38 min (7 steps) on 16 vCPUs, summing to 5.9 h.", "PBE0 relaxation in a fixed cell for the elastic constants, 9 runs (30 atoms, 9 k-points, spin-polarised): from 98 s (7 steps) to 5.3 min (8 steps) on 16 vCPUs, summing to 22 min.", "r²SCAN single point for the elastic constants, 18 runs (30 atoms, 9 k-points, spin-polarised): 26 to 44 s each on 4 vCPUs (Intel Xeon), summing to 11 min.", "r²SCAN single point for the elastic constants, with its SCF unconverged, 2 runs (30 atoms, 324 k-points, spin-polarised): 8.2 to 27 min each on 16 vCPUs.", "Together these used 110 vCPU-hours."]}}